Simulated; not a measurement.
{"formula": "ZrFeSi", "space_group": "P4/nmm", "property": "magnetic ground state among collinear orders", "method": {"name": "r²SCAN", "program": "dft", "known_error": "On metals of V to Ni other than oxides and halides in our tests, it told rightly whether a magnet has a net moment or is an antiferromagnet in 82 of 96, made strong magnets' net moments 14% too large on average, and gave moments to 13 of 22 that have no magnetic order. Its competing phases and elements may have used any of our builds. Put on one zero, their energies agreed within 0.13 meV per atom in nine of ten, but about one magnetic run in fifty ended in another state."}, "notes": ["The moments are spins alone, and a site's is that within a sphere whose radius is about 0.4 of its atom's shortest bond.", "The polarisation is averaged over about 0.1 eV.", "Moments that are too large can reverse the polarisation's sign, as they do in iron.", "r²SCAN puts the magnetic metals Cr, Fe and Co too low in energy beside many of their compounds, so one that has been made can seem unstable, most of all where that element is among its competing phases.", "In our tests r²SCAN made most magnetic metals' net moments too large, a few by over half. A weak moment can be several times too large, and even a large one may not be real."], "caution": "Some of these results are doubtful; see the notes after them.", "values": {"magnetic_order": "ferromagnetic", "kind_of_order_is_decided_in_this_method": true, "net_moment_μB_per_formula_unit": 2.38, "magnetisation_T": 0.59, "site_moments_μB": {"Zr": -0.05, "Fe": 2.58}, "spin_polarisation_at_fermi_level_percent": 9, "list_of_orders": [{"order": "parallel spins", "energy_meV_per_magnetic_atom": 0}, {"order": "spins opposed in none of the Fe–Fe pairs at 2.62 Å, none at 3.71 Å and all at 6.83 Å", "energy_meV_per_magnetic_atom": 17.9}, {"order": "spins opposed in half of the Fe–Fe pairs at 2.62 Å, half at 3.71 Å and all at 6.83 Å", "energy_meV_per_magnetic_atom": 170}, {"order": "spins opposed in half of the Fe–Fe pairs at 2.62 Å, all at 3.71 Å and all at 6.83 Å", "energy_meV_per_magnetic_atom": 229}, {"order": "spins opposed in all of the Fe–Fe pairs at 2.62 Å, none at 3.71 Å and all at 6.83 Å", "energy_meV_per_magnetic_atom": 283}]}, "structure": {"origin_choice": 2, "cell": {"a": 3.706, "c": 6.827}, "sites": [["Zr", "2c", 0.25, 0.25, 0.3485], ["Fe", "2a", 0.75, 0.25, 0], ["Si", "2c", 0.25, 0.25, 0.7639]], "relaxed_in": "r²SCAN", "starting_structure": "a calculated one from the Alexandria database"}, "ground_state": {"method": "r²SCAN", "program": "dft", "energy_above_hull_meV_per_atom": 5}, "notes_on_the_results": {"notes": ["By their coarse meshes of k-points, the list's energies can be several meV off.", "The crystal lies 5 meV per atom above another structure of this formula, one from the Materials Project in space group Pnma.", "This is the lowest state found from 26 collinear starts. The list's distances and energies, per Fe, are from rougher runs with fewer k-points, on one structure close to the final one. With the two compared states relaxed and with the full k-points, the best other state lies 17.2 meV per Fe higher. The list leaves out further states, from +286 up."]}}